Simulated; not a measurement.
{"title": "Selective deposition: MoO₂Cl₂ [dichlorodioxomolybdenum] on a layer of the inhibitor BuPO₃H₂ [butylphosphonic acid] on amorphous SiO₂ with 4.1 OH per nm²", "layer": {"each_molecule_binds_by": "BuPO₃H₂ + OH* → PC₄H₁₀O₃* + H₂O", "molecules_in_the_full_cell": 5, "molecules_per_nm2": 3.4, "note": "The layer is taken as given here, whether or not it would form and last at a process's temperature."}, "notation": "A star marks what is bound to the surface, and an inhibitor's group is written as its formula in square brackets.", "series": [{"series": "Selective deposition: MoO₂Cl₂ [dichlorodioxomolybdenum] on a layer of BuPO₃H₂ [butylphosphonic acid] on each surface", "what_changes": "the surface"}, {"series": "Selective deposition: each precursor on a layer of BuPO₃H₂ [butylphosphonic acid] on amorphous SiO₂ with 4.1 OH per nm²", "what_changes": "the precursor"}, {"series": "Selective deposition: MoO₂Cl₂ [dichlorodioxomolybdenum] on a layer of each inhibitor on amorphous SiO₂ with 4.1 OH per nm²", "what_changes": "the inhibitor"}], "method": {"slab": "The slab was cut from a glass that the learned potential PET-MAD-S 1.6 quenched from the melt, and that r²SCAN+rVV10 relaxed to zero stress. Its lower part is held, and the cut bonds there are capped with H or OH. That potential chose which silanols to condense, and annealed the top, and r²SCAN+rVV10 then chose among several forms. Learned potentials proposed the layer's packing. For this record DFT relaxed all but the 34 held atoms of the slab's 181 (Si₂₉P₅C₂₀H₅₇O₇₀), in a periodic cell of 12.05 by 12.04 Å at 91° (1.45 nm²) that is 30 Å high. Those atoms and that height are the full layer's.", "dft": "Plane-wave PAW DFT, with a cutoff of 540 eV (around which the plane waves fade out), the Γ point alone, Gaussian smearing of 0.01 eV and a dipole correction. Each gas is one molecule in a box, at the same cutoff. Structures were converged on r²SCAN+rVV10's own forces, to 0.05 eV/Å, or at worst 0.1, unless a doubt says otherwise, by our optimiser, in which a learned potential only chooses the next point. Each energy is then a single point with a search for lower electronic states, magnetic ones included. The values in HSE06-D3(BJ), optB88-vdW, rev-vdW-DF2 and ωB97M-V are such single points on r²SCAN+rVV10's structures, and not those methods' own minima or saddles.", "search": "The structures were proposed by the potential PET-MAD (PET-MAD-S 1.6, learned from r²SCAN without spin), with D3(BJ) added. For binding, the whole precursor was dropped on the layer from up to 32 starts, and the lowest were briefly annealed with the layer. A reaction's own start counts as bound too, unless the potential's way in to it has a hump that would hinder it. A lower start behind such a hump is noted, or listed as a reaction if it binds by over 1.8 eV. Each search's energies count from the lowest, in DFT, of a few forms of the layer alone, among them any lower one that it had itself made. These reactions were searched, unless a note says otherwise: up to three sorts with the face itself, at the roomiest places that the layer leaves, and the likeliest of a few sorts of attack on the inhibitor. For each, the precursor was lowered into the layer from up to 32 starts, held with its bonds half made, and annealed. The lowest structures were climbed to saddles, or scanned along those bonds. Where the top was low, the precursor was also drawn back out by stages, to look for a higher point on its way in. DFT then converged the best path's top and its products, but didn't follow the path between them. A saddle has a negative curvature in DFT along the reacting bonds, and may have soft unstable motions besides. Where none was reached, the top is a structure that springs held, without the springs' energy, which can lie above or below the true saddle. Where the way in has a top too, the values are for the one whose free energy at 500 K is estimated to be higher, and each rate takes whichever is higher by its own method and temperature. A second learned potential also annealed some of the best structures, and its structure is used where DFT found that clearly lower. Where that had lowered a saddle much, its products were also relaxed from there, and are given if they're clearly lower. A lower pose or path, or another reaction altogether, may exist.", "states": "All of these are r²SCAN+rVV10's, unless a key names another method. An atom's number is its place in the cell, and a bonded neighbour is any atom within about 1.3 times the sum of the covalent radii, which at a saddle can be a mere contact. Energies count from the surface before the step, with any arriving gas far away. A slab's gap and edges are those of the whole thin slab at its k-points, surface states and underside included, so they aren't the material's own. The dipole is the whole cell's, and is positive where its positive end is on top. The room above a site is the mean distance to the inhibitors' nearest heavy atom from points 1.5, 3 and 4.5 Å above it, each counted up to 6 Å. Positions are those of the precursor and the atoms that hold it, with the vacuum along +z.", "rates": "Rates are by transition-state theory, from each named method's energies on r²SCAN+rVV10's structures, with a value for each temperature. The spread is the range of the methods' logarithms. rev-vdW-DF2 and optB88-vdW are close kin, so their agreement shows little. Gases are ideal, with their translation, rigid rotation, symmetry number and spin. Calculated vibrations are r²SCAN+rVV10's harmonic ones, of the whole molecule and of the surface's light atoms that it engages. A small imaginary one counts as real, and any under 50 cm⁻¹ is raised to that. Estimated vibrations come from a rule of ours, which turns a gas's rigid motions into soft vibrations and is fitted to calculated ones, so their prefactors are only typical ones. On 919 calculated states, most of them outside that fit, it misses the free energy's thermal part by 12% on average (about 13-fold in a rate at 280 °C), and by far more with bulky ligands, so it's shifted to match a like calculated state where there is one. Every site is taken to cover 0.2 nm², to match the calculated one, to ignore its neighbours and to trap each molecule that strikes it while it's empty. Desorption follows from that by detailed balance. “At once” marks a constant over kT/h, about 10¹³ s⁻¹, where this theory fails and no spread is given. A reaction's rate is how fast an unreacted site is converted for good, if that were its only reaction. A product can fall back until its by-product leaves, or until a further step uses it up, which is assumed to take a second. Only the time that a site spends unreacted is counted, so a rate can exceed that step's. The rate includes the wait for a molecule, so it can't exceed the collisions, and methods that all reach that limit may still differ on the barrier. Tunnelling, other conformers and a weakly bound molecule's free gliding are left out, so the spread isn't the whole error. These are single steps on an ideal face, and not rates of growth."}, "known_errors": ["This method's transition states missed our check against measurements: r²SCAN+rVV10 put 18 of 19, mostly of small molecules on silicon and metals, lower against the gas than experiments do, and was off by 0.38 eV on average (76% of their mean size, or 3.7 decades in a rate at 250 °C), and rev-vdW-DF2 by 0.30 eV (59%). A second check judged r²SCAN+rVV10's mean errors by pass marks that we fixed beforehand. Its measurements are mostly of small molecules, and its desorptions mostly of weakly bound ones, near 200 K. The 55 free-energy barriers to desorption from metals were 22% off, mostly too high, which passes, but is no better than guessing one value for all (rev-vdW-DF2 was 30% off, mostly too low, and misses). Without Au and Ag r²SCAN+rVV10's error is 32%, which would miss. The 31 on bare oxides and graphite were 18% off, which passes (rev-vdW-DF2 was 29% off, and misses). The 20 prefactors of desorption were 1.5 decades off, mostly too high, which only just passes, but is no better than guessing one value for all. The 16 free-energy barriers to a first reaction on metals were 26% off, mostly too low, which misses (rev-vdW-DF2 was 26% off, mostly too low, and misses). The 14 free-energy barriers to a layer's decomposition on metals were 51% off, mostly too high, which misses, and is no better than guessing one value for all (rev-vdW-DF2 was 50% off, and misses). The worst was four times too high, in a perfect layer that left its fragments no free site, and 3 more layers gave no value. The 10 chances that a precursor reacts at a collision were 4.2 decades off, too high in 8, which misses, and is no better than guessing one value for all (rev-vdW-DF2 was 4.0 decades off, too high in 8, and misses). About half of those references are our estimates from the dose that saturates a face, whereas the calculation is for its best site. The 12 chances that H₂ or CH₄ reacts at a collision with a metal were 1.6 decades off, too high in 12, which passes (rev-vdW-DF2 was 1.0 decades off, too high in 10, and passes). The 43 full layers' densities were 27% off, which misses. On metals the outcome was right for 42 of 43 molecules that react on heating, and 18 of 27 that leave whole, which misses. Another 5 of its slowest cases hadn't ended. No rate was checked for a precursor of Mo, Ru or Hf, on a native oxide, or for any precursor on a layer.", "The layer is one packing in a small periodic cell, on an ideal slab, and a missing molecule repeats in every cell. A real layer has a range of gaps, and boundaries and dirt, and can spread aside to make room. A co-reactant can also change it, as by hydrolysing a silane's remaining ligands. So these numbers don't say whether a real film grows. No barrier in a layer has been checked against a measurement.", "Forty cases on layers were searched again, from another seed and with twice the effort. In r²SCAN+rVV10, 76 bound states moved by 0.06 eV on average (5% of the binding), and three were lower by 0.2 to 0.9 eV. 126 reactions' tops moved by 0.15 eV (13% of their mean distance from the gas's level): 12 were lower by 0.2 to 1.3 eV, and 14 higher by 0.2 to 1.0. So the fastest rate at 250 °C moved over a hundredfold on 17 of 75 faces. Both searches share their potentials and their rules for sites, and can miss the same path.", "Outside the rates, energies are electronic ones, extrapolated to no smearing, with no zero-point, thermal or entropy terms and no spin–orbit coupling. They hold for this slab and coverage, and the slab's size wasn't varied for this case.", "These are calculated steps on ideal slabs, and no forecast of whether or where a film grows, even where the methods agree. A rule that we built on such steps called 22 of 50 published cases of selective deposition rightly (44%), where always saying “no selectivity” gets 25.", "The SiO₂ slab isn't in its lowest form. The values here count from the slab as it was prepared, unless they say otherwise."], "doubts": ["This is one patch of 1.5 nm² of one glass, whose sites differ from each other and from other patches'. It has strained small rings, and hollows about 5 Å deep."], "on_the_full_layer": {"doubts": ["Some of these results are doubtful; see the notes after them."], "the_layer_alone": {"room_above_the_roomiest_site_Å": 3.1, "gap_eV": {"r²SCAN+rVV10": 5.39, "HSE06-D3(BJ)": 6.38}, "band_edges_from_the_vacuum_eV": {"r²SCAN+rVV10": {"highest_filled": -7.12, "lowest_empty": -1.73}, "HSE06-D3(BJ)": {"highest_filled": -7.87, "lowest_empty": -1.49}}, "dipole_e_Å": -0.38}, "binding": {"doubts": ["Some of these results are doubtful; see the notes after them."], "value": {"quantity": "adsorption energy of the whole precursor, which is negative where it binds", "eV": {"r²SCAN+rVV10": -0.87, "HSE06-D3(BJ)": -0.84, "optB88-vdW": -0.88, "rev-vdW-DF2": -0.66, "ωB97M-V": -0.94}, "agreement": "The slab's 5 methods with dispersion agree on the sign, and span 0.28 eV, or 32% of r²SCAN+rVV10's value."}, "held_by": "bonding of its Mo to an inhibitor's O", "shortest_distances_Å": {"its Mo to an inhibitor's O": 2.31}, "height_of_its_Mo_above_the_undisturbed_layer's_highest_heavy_atom_Å": -1.9, "bader_charge_of_the_bound_molecule_e": -0.06, "changes_among_the_surface's_own_bonds": "H109–O152 parted", "notes_on_the_results": {"doubts": ["A proton of the surface has already moved in the bound state, from which no path was searched, so a barrier from it is an upper limit, and a rate that waits on it a lower one."]}}, "reactions": [{"sort": "exchange of its Cl with the face's O–H", "equation": "O–H* + MoO₂Cl₂ → O–MoO₂Cl* + HCl"}, {"sort": "an attack at the inhibitor's own O–H", "equation": "[C₄H₉O₃P]H* + MoO₂Cl₂ → [C₄H₉O₃P]MoO₂Cl* + HCl", "outcome": "DFT converged a saddle, which in the learned potential leads from the whole precursor to the products. On the way in between the inhibitors, the potential found no hump that lay above both its own top of the reaction and a level 1.1 eV under the gas.", "doubts": ["Some of these results are doubtful; see the notes after them."], "values": [{"quantity": "energy of the saddle, from the layer and the gas apart", "eV": {"r²SCAN+rVV10": -0.43, "HSE06-D3(BJ)": -0.37, "optB88-vdW": -0.45, "rev-vdW-DF2": -0.17, "ωB97M-V": -0.48}, "agreement": "The slab's 5 methods with dispersion agree on the sign, and span 0.31 eV, or 72% of r²SCAN+rVV10's value."}, {"quantity": "barrier, from the bound precursor to the saddle", "eV": {"r²SCAN+rVV10": 0.45, "HSE06-D3(BJ)": 0.47, "optB88-vdW": 0.43, "rev-vdW-DF2": 0.49, "ωB97M-V": 0.46}, "agreement": "The slab's 5 methods with dispersion span 0.06 eV, or 13% of r²SCAN+rVV10's value."}, {"quantity": "reaction energy with all the products on the surface, from the layer and the gas apart", "eV": {"r²SCAN+rVV10": -0.5, "HSE06-D3(BJ)": -0.46, "optB88-vdW": -0.55, "rev-vdW-DF2": -0.24, "ωB97M-V": -0.69}, "agreement": "The slab's 5 methods with dispersion agree on the sign, and span 0.45 eV, or 90% of r²SCAN+rVV10's value."}, {"quantity": "reaction energy with its last product in the gas, from the layer and the gas apart", "eV": {"r²SCAN+rVV10": -0.33, "HSE06-D3(BJ)": -0.39, "optB88-vdW": -0.39, "rev-vdW-DF2": -0.15, "ωB97M-V": -0.53}, "agreement": "The slab's 5 methods with dispersion agree on the sign, and span 0.38 eV, or 115% of r²SCAN+rVV10's value."}], "states": [{"state": "the reaction's top", "energy_eV": -0.43, "lengths_Å": {"H109–Cl185": 1.47, "Mo182–O152": 2.29, "O152–H109": 1.3, "Mo182–Cl185": 2.81}, "height_of_its_Mo_above_the_undisturbed_layer's_highest_heavy_atom_Å": -2.4, "bonded_neighbours_Å": {"H109": "Cl185 1.47", "O152": "P150 1.54, Mo182 2.29", "Mo182": "O183 1.68, O184 1.68, O99 2.04, O152 2.29, Cl186 2.31, Cl185 2.81", "Cl185": "H109 1.47, Mo182 2.81"}, "bader_charges_e": {"H109": 0.52, "O152": -1.49, "Mo182": 2.62, "Cl185": -0.55}, "gap_eV": {"r²SCAN+rVV10": 3.54, "HSE06-D3(BJ)": 4.58}, "dipole_e_Å": -0.9}, {"state": "the products on the surface", "energy_eV": -0.5, "lengths_Å": {"H109–Cl185": 1.3, "Mo182–O152": 2.15, "O152–H109": 1.91, "Mo182–Cl185": 3.01}, "height_of_its_Mo_above_the_undisturbed_layer's_highest_heavy_atom_Å": -2.4, "bonded_neighbours_Å": {"H109": "Cl185 1.30", "O152": "P150 1.53, Mo182 2.15", "Mo182": "O184 1.68, O183 1.69, O99 2.06, O152 2.15, Cl186 2.32", "Cl185": "H109 1.30"}, "bader_charges_e": {"H109": 0.37, "O152": -1.5, "Mo182": 2.64, "Cl185": -0.34}, "gap_eV": {"r²SCAN+rVV10": 3.66, "HSE06-D3(BJ)": 4.73}, "dipole_e_Å": -0.88}, {"state": "the surface without what leaves", "energy_eV": -0.33, "lengths_Å": {"Mo182–O152": 2.03}, "height_of_its_Mo_above_the_undisturbed_layer's_highest_heavy_atom_Å": -3.0, "bonded_neighbours_Å": {"O152": "P150 1.52, Mo182 2.03", "Mo182": "O183 1.68, O184 1.69, O152 2.03, O99 2.05, Cl186 2.33"}, "bader_charges_e": {"O152": -1.47, "Mo182": 2.66}, "gap_eV": {"r²SCAN+rVV10": 3.64, "HSE06-D3(BJ)": 4.71}, "dipole_e_Å": -0.8}], "positions_Å": {"the reaction's top": "O99 12.38 1.68 17.84; H109 13.67 4.05 17.85; P150 11.17 4.80 17.25; O152 12.42 4.35 18.02; Mo182 12.46 2.70 19.61; O183 13.02 1.40 20.51; O184 10.81 2.77 19.88; Cl185 14.87 3.33 18.30; Cl186 13.14 4.45 20.96"}, "notes_on_the_results": {"doubts": ["Its product's acid group has another O that could also bond to the Mo. That chelate wasn't searched for, and may be lower."]}}], "rates": {"celsius": [250, 400, 550], "gas_pressure_Pa": 10, "log10_collisions_with_a_site_per_second": [4.2, 4.2, 4.1], "the_whole_molecule": {"vibrations": "estimated", "entropy_of_adsorption_J_per_mol_K_at_400_C_and_1_bar": -180, "desorption": {"log10_prefactor_per_second_at_400_C": 17.3, "arrhenius_activation_energy_eV_at_400_C": {"r²SCAN+rVV10": 0.8, "rev-vdW-DF2": 0.58, "optB88-vdW": 0.81, "HSE06-D3(BJ)": 0.76, "ωB97M-V": 0.87}, "log10_rate_constant_per_second": {"r²SCAN+rVV10": [9.6, 11.3, 12.4], "rev-vdW-DF2": [11.7, 12.9, "at once"], "optB88-vdW": [9.5, 11.3, 12.3], "HSE06-D3(BJ)": [9.9, 11.6, 12.6], "ωB97M-V": [8.9, 10.8, 12.0], "spread": [2.8, 2.1, null]}}, "log10_share_of_sites_taken_if_it_did_not_react": {"r²SCAN+rVV10": [-5.4, -7.2, -8.3], "rev-vdW-DF2": [-7.4, -8.8, -9.6], "optB88-vdW": [-5.3, -7.1, -8.2], "HSE06-D3(BJ)": [-5.7, -7.4, -8.5], "ωB97M-V": [-4.7, -6.7, -7.9], "spread": [2.7, 2.1, 1.7]}}, "reactions": [{"equation": "O–H* + MoO₂Cl₂ → O–MoO₂Cl* + HCl"}, {"equation": "[C₄H₉O₃P]H* + MoO₂Cl₂ → [C₄H₉O₃P]MoO₂Cl* + HCl, where the inhibitor's group is in square brackets", "vibrations": "calculated and estimated", "over_its_transition_state_from_the_bound_molecule": {"log10_prefactor_per_second_at_400_C": 13.2, "arrhenius_activation_energy_eV_at_400_C": {"r²SCAN+rVV10": 0.46, "rev-vdW-DF2": 0.5, "optB88-vdW": 0.44, "HSE06-D3(BJ)": 0.49, "ωB97M-V": 0.47}, "log10_rate_constant_per_second": {"r²SCAN+rVV10": [8.8, 9.8, 10.4], "rev-vdW-DF2": [8.4, 9.5, 10.2], "optB88-vdW": [9.0, 9.9, 10.5], "HSE06-D3(BJ)": [8.5, 9.6, 10.2], "ωB97M-V": [8.7, 9.7, 10.3], "spread": [0.6, 0.4, 0.3]}}, "log10_reverse_rate_constant_per_second": {"r²SCAN+rVV10": [12.0, 12.2, 12.4], "rev-vdW-DF2": [12.0, 12.3, 12.5], "optB88-vdW": [11.8, 12.1, 12.3], "HSE06-D3(BJ)": [11.8, 12.1, 12.3], "ωB97M-V": [10.7, 11.3, 11.6], "spread": [1.3, 1.0, 0.9]}, "desorption_of_its_by_product": "at once", "log10_chance_that_a_colliding_molecule_reacts_before_it_leaves": {"r²SCAN+rVV10": [-0.9, -1.6, -2.0], "rev-vdW-DF2": [-3.3, -3.5, -3.6], "optB88-vdW": [-0.7, -1.4, -1.9], "HSE06-D3(BJ)": [-1.4, -2.0, -2.4], "ωB97M-V": [-0.4, -1.2, -1.7], "spread": [2.9, 2.3, 1.9]}, "log10_rate_per_site_per_second_if_it_were_the_only_reaction": {"r²SCAN+rVV10": [3.3, 2.6, 2.1], "rev-vdW-DF2": [1.0, 0.7, 0.5], "optB88-vdW": [3.6, 2.8, 2.3], "HSE06-D3(BJ)": [2.8, 2.1, 1.7], "ωB97M-V": [3.8, 3.0, 2.4], "spread": [2.8, 2.3, 1.9]}}]}, "notes_on_the_results": {"doubts": ["D3's coefficients for Mo switch near these structures, by a step of about 0.10 eV for each such atom, so HSE06-D3(BJ)'s values are less sure."]}}, "on_the_layer_with_one_molecule_missing": {"the_layer_alone": {"room_above_the_roomiest_site_Å": 3.3, "gap_eV": {"r²SCAN+rVV10": 5.56, "HSE06-D3(BJ)": 6.59}, "band_edges_from_the_vacuum_eV": {"r²SCAN+rVV10": {"highest_filled": -7.27, "lowest_empty": -1.71}, "HSE06-D3(BJ)": {"highest_filled": -8.05, "lowest_empty": -1.47}}, "dipole_e_Å": -0.33}, "binding": {"value": {"quantity": "adsorption energy of the whole precursor, which is negative where it binds", "eV": {"r²SCAN+rVV10": -1.24, "HSE06-D3(BJ)": -1.42, "optB88-vdW": -1.33, "rev-vdW-DF2": -1.09, "ωB97M-V": -1.26}, "agreement": "The slab's 5 methods with dispersion agree on the sign, and span 0.33 eV, or 27% of r²SCAN+rVV10's value."}, "held_by": "bonding of its Mo to an inhibitor's O and hydrogen bonding of its O to the face's H", "shortest_distances_Å": {"its O to the face's H": 1.75, "its Mo to an inhibitor's O": 2.05}, "height_of_its_Mo_above_the_undisturbed_layer's_highest_heavy_atom_Å": -3.8, "bader_charge_of_the_bound_molecule_e": -0.15}, "reactions": [{"sort": "exchange of its Cl with the face's O–H", "equation": "O–H* + MoO₂Cl₂ → O–MoO₂Cl* + HCl"}, {"sort": "an attack at the inhibitor's own O–H", "equation": "[C₄H₉O₃P]H* + MoO₂Cl₂ → [C₄H₉O₃P]MoO₂Cl* + HCl", "outcome": "No barrier to the change of bonds was calculated, since in the learned potential this path's top lay over 0.4 eV under the gas, and the precursor didn't stay whole at its start.", "doubts": ["Some of these results are doubtful; see the notes after them."], "values": [{"quantity": "reaction energy with all the products on the surface, from the layer and the gas apart", "eV": {"r²SCAN+rVV10": -0.69, "HSE06-D3(BJ)": -0.78, "optB88-vdW": -0.81, "rev-vdW-DF2": -0.53, "ωB97M-V": -0.74}, "agreement": "The slab's 5 methods with dispersion agree on the sign, and span 0.28 eV, or 41% of r²SCAN+rVV10's value."}, {"quantity": "reaction energy with its last product in the gas, from the layer and the gas apart", "eV": {"r²SCAN+rVV10": -0.18, "HSE06-D3(BJ)": -0.3, "optB88-vdW": -0.23, "rev-vdW-DF2": -0.07, "ωB97M-V": -0.29}, "agreement": "The slab's 5 methods with dispersion agree on the sign, and span 0.23 eV, or 128% of r²SCAN+rVV10's value."}], "states": [{"state": "the products on the surface", "energy_eV": -0.69, "lengths_Å": {"H147–Cl169": 1.33, "Mo166–O100": 1.99, "O100–H147": 3.02, "Mo166–Cl169": 4.12}, "height_of_its_Mo_above_the_undisturbed_layer's_highest_heavy_atom_Å": -2.9, "bonded_neighbours_Å": {"O100": "P98 1.56, Mo166 1.99", "H147": "Cl169 1.33", "Mo166": "O167 1.68, O168 1.71, O100 1.99, O154 2.07, Cl170 2.33", "Cl169": "H147 1.33"}, "bader_charges_e": {"O100": -1.43, "H147": 0.42, "Mo166": 2.67, "Cl169": -0.43}, "gap_eV": {"r²SCAN+rVV10": 3.37, "HSE06-D3(BJ)": 4.45}, "dipole_e_Å": -0.66}, {"state": "the surface without what leaves", "energy_eV": -0.18, "lengths_Å": {"Mo166–O100": 2.01}, "height_of_its_Mo_above_the_undisturbed_layer's_highest_heavy_atom_Å": -3.2, "bonded_neighbours_Å": {"O100": "P98 1.55, Mo166 2.01", "Mo166": "O168 1.68, O167 1.69, O100 2.01, O154 2.10, Cl170 2.33"}, "bader_charges_e": {"O100": -1.45, "Mo166": 2.66}, "gap_eV": {"r²SCAN+rVV10": 3.63, "HSE06-D3(BJ)": 4.69}, "dipole_e_Å": -0.85}], "positions_Å": {"the products on the surface": "P98 11.32 0.41 17.28; O100 9.83 0.25 17.70; H147 8.70 -2.48 18.33; O154 7.50 1.24 18.12; Mo166 8.80 0.27 19.41; O167 10.15 0.64 20.33; O168 8.53 -1.41 19.52; Cl169 8.89 -3.24 17.25; Cl170 7.28 1.07 20.98"}, "notes_on_the_results": {"doubts": ["Its product's acid group has another O that could also bond to the Mo. That chelate wasn't searched for, and may be lower."]}}], "rates": {"celsius": [250, 400, 550], "gas_pressure_Pa": 10, "log10_collisions_with_a_site_per_second": [4.2, 4.2, 4.1], "the_whole_molecule": {"vibrations": "estimated", "entropy_of_adsorption_J_per_mol_K_at_400_C_and_1_bar": -179, "desorption": {"log10_prefactor_per_second_at_400_C": 17.3, "arrhenius_activation_energy_eV_at_400_C": {"r²SCAN+rVV10": 1.09, "rev-vdW-DF2": 0.94, "optB88-vdW": 1.18, "HSE06-D3(BJ)": 1.28, "ωB97M-V": 1.12}, "log10_rate_constant_per_second": {"r²SCAN+rVV10": [6.7, 9.1, 10.6], "rev-vdW-DF2": [8.2, 10.2, 11.5], "optB88-vdW": [5.9, 8.4, 10.0], "HSE06-D3(BJ)": [4.9, 7.7, 9.4], "ωB97M-V": [6.5, 8.9, 10.4], "spread": [3.3, 2.5, 2.1]}}, "log10_share_of_sites_taken_if_it_did_not_react": {"r²SCAN+rVV10": [-2.5, -4.9, -6.5], "rev-vdW-DF2": [-4.0, -6.1, -7.4], "optB88-vdW": [-1.7, -4.3, -5.9], "HSE06-D3(BJ)": [-0.8, -3.6, -5.3], "ωB97M-V": [-2.3, -4.8, -6.3], "spread": [3.2, 2.5, 2.1]}}, "reactions": [{"equation": "O–H* + MoO₂Cl₂ → O–MoO₂Cl* + HCl"}, {"equation": "[C₄H₉O₃P]H* + MoO₂Cl₂ → [C₄H₉O₃P]MoO₂Cl* + HCl, where the inhibitor's group is in square brackets", "note": "No barrier was found on the path to its product.", "vibrations": "estimated", "desorption_of_its_by_product": {"log10_prefactor_per_second_at_400_C": 15.1, "arrhenius_activation_energy_eV_at_400_C": {"r²SCAN+rVV10": 0.35, "rev-vdW-DF2": 0.3, "optB88-vdW": 0.42, "HSE06-D3(BJ)": 0.33, "ωB97M-V": 0.29}, "log10_rate_constant_per_second": {"r²SCAN+rVV10": [11.7, 12.5, 12.9], "rev-vdW-DF2": [12.2, 12.8, 13.2], "optB88-vdW": [11.0, 11.9, 12.5], "HSE06-D3(BJ)": [11.9, 12.6, 13.1], "ωB97M-V": [12.3, 12.9, "at once"], "spread": [1.3, 1.0, null]}}, "log10_chance_that_a_colliding_molecule_reacts_before_it_leaves": {"r²SCAN+rVV10": [-0.3, -0.6, -1.0], "rev-vdW-DF2": [-1.1, -1.5, -1.7], "optB88-vdW": [-0.1, -0.3, -0.6], "HSE06-D3(BJ)": [0.0, -0.2, -0.5], "ωB97M-V": [0.0, -0.2, -0.6], "spread": [1.1, 1.3, 1.2]}, "log10_rate_per_site_per_second_if_it_were_the_only_reaction": {"r²SCAN+rVV10": [4.0, 3.5, 3.1], "rev-vdW-DF2": [3.1, 2.7, 2.4], "optB88-vdW": [4.1, 3.8, 3.5], "HSE06-D3(BJ)": [4.2, 4.0, 3.7], "ωB97M-V": [4.2, 3.9, 3.6], "spread": [1.1, 1.3, 1.3]}}]}}, "run_times": ["annealing of the layer with the learned potential PET-MAD and D3(BJ), 2 runs (165 to 181 atoms): 1,184 to 2,043 s each on 16 vCPUs (AMD EPYC).", "search for the precursor's poses on the layer with the learned potential PET-MAD and D3(BJ), 2 runs (170 to 186 atoms): 1,118 to 1,148 s each on 16 vCPUs (AMD EPYC).", "search for the precursor's reaction in the layer with the learned potential PET-MAD and D3(BJ), 4 runs (170 to 186 atoms): 3,698 to 6,421 s each on 16 vCPUs (AMD EPYC).", "r²SCAN+rVV10 relaxation of a molecule in the DFT code, with the learned potential PET-MAD choosing the steps, 2 runs (2 to 5 atoms): 15 to 22 s each on 8 vCPUs (AMD EPYC).", "r²SCAN+rVV10 single point of a molecule in the DFT code, with a search for lower electronic states, 2 runs (2 to 5 atoms): 16 to 33 s each on 8 vCPUs (AMD EPYC).", "r²SCAN+rVV10 relaxation, with the learned potential PET-MAD choosing the steps, 30 runs (165 to 186 atoms): 26 to 284 s each on 16 vCPUs (AMD EPYC, Intel Xeon).", "anneals by molecular dynamics, and relaxations with a learned potential, and not DFT, 5 runs (170 to 186 atoms): 85 to 192 s each on one shared H100.", "r²SCAN+rVV10 single point, with a search for lower electronic states, 19 runs (165 to 186 atoms): 69 to 214 s each on 16 vCPUs (AMD EPYC, Intel Xeon).", "r²SCAN+rVV10 search for a saddle in the DFT code, with the learned potential PET-MAD choosing the steps, 6 runs (170 to 186 atoms): 100 to 431 s each on 16 vCPUs (AMD EPYC).", "rev-vdW-DF2 single point, with a search for lower electronic states, 5 runs (165 to 186 atoms): 56 to 63 s each on 16 vCPUs (AMD EPYC).", "optB88-vdW single point, with a search for lower electronic states, 5 runs (165 to 186 atoms): 59 to 93 s each on 16 vCPUs (AMD EPYC, Intel Xeon).", "HSE06-D3(BJ) single point, with a search for lower electronic states, 3 runs (165 to 181 atoms): 17 to 20 s each on one H200.", "ωB97M-V single point, with a search for lower electronic states, 3 runs (165 to 181 atoms): 29 to 32 s each on one H200.", "rev-vdW-DF2 single point of a molecule in the DFT code, with a search for lower electronic states, 2 runs (2 to 5 atoms): 15 to 16 s each on 8 vCPUs (AMD EPYC).", "optB88-vdW single point of a molecule in the DFT code, with a search for lower electronic states, 2 runs (2 to 5 atoms): 11 to 15 s each on 8 vCPUs (AMD EPYC).", "HSE06-D3(BJ) single point of a molecule in the DFT code, with a search for lower electronic states, 2 runs (2 to 5 atoms): 14 to 23 s each on 8 vCPUs (AMD EPYC).", "ωB97M-V single point of a molecule in the DFT code, with a search for lower electronic states, 2 runs (2 to 5 atoms): 35 to 38 s each on 8 vCPUs (AMD EPYC).", "rev-vdW-DF2 single points on 7 structures in the DFT code, with a search for lower electronic states (186 atoms): 612 s on 16 vCPUs (AMD EPYC).", "optB88-vdW single points on 7 structures in the DFT code, with a search for lower electronic states (186 atoms): 545 s on 16 vCPUs (AMD EPYC).", "HSE06-D3(BJ) single points on 7 structures in the DFT code, with a search for lower electronic states (186 atoms): 136 s on one H200.", "ωB97M-V single points on 7 structures in the DFT code, with a search for lower electronic states (186 atoms): 241 s on one H200.", "r²SCAN+rVV10 force constants by finite differences in the DFT code, 2 runs (181 to 186 atoms): 340 to 1,178 s each on 16 vCPUs (Intel Xeon).", "r²SCAN+rVV10 force constants by finite differences in the DFT code (5 atoms): 143 s on 8 vCPUs (AMD EPYC).", "rev-vdW-DF2 single points on 6 structures in the DFT code, with a search for lower electronic states (170 atoms): 1,044 s on 16 vCPUs (Intel Xeon).", "optB88-vdW single points on 6 structures in the DFT code, with a search for lower electronic states (170 atoms): 478 s on 16 vCPUs (AMD EPYC).", "HSE06-D3(BJ) single points on 6 structures in the DFT code, with a search for lower electronic states (170 atoms): 108 s on one H200.", "ωB97M-V single points on 6 structures in the DFT code, with a search for lower electronic states (170 atoms): 253 s on one H200.", "HSE06-D3(BJ) single point, with a search for lower electronic states, 2 runs (184 to 186 atoms): 242 to 382 s each on 16 vCPUs (AMD EPYC, Intel Xeon).", "a run of the DFT code that needed more memory, 2 runs (184 to 186 atoms): 502 to 1,373 s each on 16 vCPUs (AMD EPYC, Intel Xeon).", "ωB97M-V single point, with a search for lower electronic states, 2 runs (184 to 186 atoms): 731 to 1,716 s each on 32 vCPUs (AMD EPYC, Intel Xeon)."]}